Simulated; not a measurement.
{"formula": "KCaSbCl6", "space_group": "P312", "property": "spin–orbit splittings at the band edges", "method": {"name": "r²SCAN with spin–orbit coupling", "program": "dft", "known_error": "In our tests on 11 semiconductors with no atom heavier than tellurium, r²SCAN's split-off energies were typically 5% under the measured ones (in Carrier and Wei, arXiv:cond-mat/0403409), while its gaps are usually too narrow, and its spin splittings have had only one test against measurement (Sakano et al., arXiv:1205.3005)."}, "notes": ["The bands, and so the gap, were made self-consistent with spin–orbit coupling, with no atom moved.", "Coordinates of k are in the reciprocal axes of the conventional cell.", "The remaining notes are on the crystal's structure and ground state.", "The gap of a halide in r²SCAN+rVV10 is typically 25 to 35% too narrow, by our tests.", "With spin–orbit coupling a gap in r²SCAN+rVV10 is usually too narrow, so it needn't be nearer the real one than the gap without."], "values": {"r²SCAN_gap_without_the_coupling_eV": 3.82, "r²SCAN_gap_with_the_coupling_eV": 3.5, "valence_top_at": "near k = (0.33, 0.33, 0.21)", "conduction_bottom_at": "near k = (0.33, 0.33, 0.21)", "valence_spin_splitting_meV": 7, "conduction_spin_splitting_meV": 220}, "structure": {"cell": {"a": 7.016, "c": 6.474}, "sites": [["K", "1a", 0, 0, 0], ["Ca", "1d", "1/3", "2/3", 0.5], ["Sb", "1f", "2/3", "1/3", 0.5], ["Cl", "6l", 0.3699, 0.0069, 0.7335]], "relaxed_in": "r²SCAN+rVV10", "starting_structure": "a calculated one from the Alexandria database"}, "ground_state": {"method": "r²SCAN+rVV10", "program": "dft", "energy_above_hull_meV_per_atom": 36, "magnetic_order": "none"}, "notes_on_the_results": {"notes": ["Without the coupling, neither edge is a threefold level that lies clear of the other bands, so no split-off energy is given.", "Spins at the valence edge: the band's two branches lie 7.2 meV apart. The edge is a valley away from the k-points at which time reversal makes them meet, so it has no linear coefficient.", "Spins at the conduction edge: the band's two branches lie 220 meV apart, with their spins along [0 0 1]. The edge is a valley away from the k-points at which time reversal makes them meet, so it has no linear coefficient. Of such points the band comes nearest to the edge at A, 114 meV higher, near which its branches part by 2αk, with α of 0.18 eV Å along [0 0 1] and 0.15 across it."]}, "run_times": {"this_property": ["r²SCAN single point, 2 runs (9 atoms): 10 s (4×4×4 k-mesh) and 15 s (150 k-points) on 4 vCPUs (Intel Xeon).", "r²SCAN single point with band energies, 2 runs (9 atoms, 4×4×4 k-mesh): 16 s (bands at 22 k-points) and 21 s (bands at 49 k-points) on 4 vCPUs (Intel Xeon).", "r²SCAN+SOC single point with band energies (9 atoms, 4×4×4 k-mesh, with a search for the band edges over many further k-points): 24 s on 16 vCPUs (Intel Xeon).", "Together these used 11 vCPU-minutes."]}}